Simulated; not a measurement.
{"formula": "Sc2ZrGa", "space_group": "P4/mmm", "property": "Bader charges", "method": {"name": "r²SCAN, with Bader's analysis of the density", "program": "our DFT code", "known_error": "In our tests on over 100 crystals, our DFT code's and VASP's mean charges of an element differed by 0.01 e in the median, and by about 0.3 e at most, in perchlorates, where our DFT code's match a calculation with all the electrons."}, "notes": ["A Bader charge is not an oxidation state: in a salt it's usually smaller, and in an alloy it also counts how the atoms share the space.", "Our own script averages the atoms' charges, and gives any maximum of the density on a bond between two like atoms of a non-metal or metalloid to those atoms.", "Electrons between the atoms, as in an electride, count as an atom's unless the density has a maximum there.", "The remaining notes are on the crystal's structure and ground state.", "r²SCAN can give a metal moments that are too large, or that the real one lacks, and can choose the wrong order."], "caution": "The crystal's structure or ground state is in some doubt; see the notes after the results.", "values": {"mean_charges_e": {"Sc": 1.08, "Zr": -0.11, "Ga": -2.05}, "mean_basin_volumes_Å3": {"Sc": 14.1, "Zr": 25.0, "Ga": 30.7}}, "structure": {"cell": {"a": 4.351, "c": 4.429}, "sites": [["Sc", "2e", 0, 0.5, 0.5], ["Zr", "1a", 0, 0, 0], ["Ga", "1c", 0.5, 0.5, 0]], "relaxed_in": "r²SCAN", "starting_structure": "a calculated one from the Alexandria database"}, "ground_state": {"method": "r²SCAN", "program": "our DFT code", "energy_above_hull_meV_per_atom": 89, "magnetic_order": "ferromagnetic", "kind_of_order_is_decided_in_this_method": false}, "notes_on_the_results": {"notes": ["The remaining notes are on the crystal's structure and ground state.", "The magnetic order is undecided, since the lowest states are too close to rank with confidence."]}, "run_times": {"this_property": ["Our DFT code, r²SCAN single point with Bader charges (4 atoms, 3,200 k-points, spin-polarised): 78 s on 16 vCPUs (Intel Xeon)."]}}